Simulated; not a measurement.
{"formula": "BaPb3", "space_group": "R-3m", "property": "optical response and colour of a metal", "method": {"name": "r²SCAN", "program": "dft", "known_error": "In our tests on 21 metals, its reflectance near 633 nm missed the measured one by 4 percentage points in the median, but by 19 to 28 in copper, TiN and AuAl₂, and in an earlier test by 38 in VN."}, "notes": ["The spectrum is that of independent particles, without local fields or spin–orbit coupling. The free electrons' damping isn't calculated, but taken as 0.1 eV. The transitions between bands are smeared by 0.1 eV, and their lifetimes, which would smooth peaks and dips, are left out.", "A reflectance is a flat surface's at normal incidence, and the colour is that of its mirror reflection in daylight. They and ε are means over polarisations. The film is free-standing and has that mean ε, and the sunlight is AM1.5G. The sphere is far smaller than the wavelength, and a value for a range is a mean over photon energy.", "The lowest plasmon is taken as the first energy at which ε₁ rises through zero with an ε₂ under 2, or under 5 if that zero is sharp. The strongest peak of energy loss can lie far higher. Over 8 eV ε₁ often grazes zero, so the plasmon can be many eV wide, and another zero could have counted. Its energy hasn't been tested against measurement.", "The remaining notes are on the crystal's structure and ground state.", "A real form can lie above another if it is made at high pressure or temperature. DFT can also misrank two forms, as r²SCAN puts rutile above anatase, and hcp Co above bcc."], "structure": {"cell": {"a": 7.429, "c": 25.802}, "sites": [["Ba", "3a", 0, 0, 0], ["Ba", "6c", 0, 0, 0.2162], ["Pb", "9e", 0.5, 0, 0], ["Pb", "18h", 0.143, 0.857, 0.5569]], "relaxed_in": "r²SCAN", "starting_structure": "a calculated one from the Materials Project"}, "values": {"unscreened_plasma_energy_of_free_electrons_eV": 4.06, "least_unscreened_plasma_energy_over_polarisations_eV": 2.91, "polarisation_of_plasmon_and_onset": "along c", "lowest_plasmon_eV": 9.87, "interband_onset_eV": null, "reflectance_percent": {"450 nm": 64, "550 nm": 65, "633 nm": 64, "650 nm": 65}, "permittivity_at_633_nm": {"ε1": -8.5, "ε2": 19}, "interband_ε2": {"0.5 eV": 94, "0.75 eV": 59, "1 eV": 40, "1.25 eV": 30, "1.5 eV": 26, "2 eV": 19, "3 eV": 10, "5 eV": 4.7}, "plasmonic_quality_−ε1/ε2_at_633_nm": 0.45, "colour_CIELAB": {"L*": 84, "a*": 0, "b*": 0, "C*": 0}, "sunlight_absorbed_by_an_opaque_piece_percent": 32, "daylight_through_a_10_nm_film_percent": 24, "width_of_hyperbolic_range_eV": 0.0, "absorption_of_a_small_sphere_in_water_um2_per_um3": {"400 to 700 nm": 16, "700 to 1350 nm": 3.8}, "mean_interband_ε2_from_800_to_2500_nm": 46}, "ground_state": {"method": "r²SCAN", "program": "dft", "energy_above_hull_meV_per_atom": 7, "magnetic_order": "none"}, "notes_on_the_results": {"notes": ["The DFT code found the electrons' ground state again for the spectrum, with its own PAW datasets, at the structure that an earlier build had relaxed. The spectrum's ε₁ includes, at each photon energy, the part from the empty bands above those that are summed, and from the atoms' cores where their datasets allow that.", "The free electrons' plasma energy is 4.06 eV (2.9 across c and 5.7 along c). The plasmon is given for light polarised along c, where the crystal conducts best. With the transitions between bands, the lowest plasmon lies at 9.87 eV, where that polarisation's ε₁ rises through zero and ε₂, with the free electrons' part, is 0.79.", "For light polarised along c, the ε₂ of the transitions between bands is already over 1 at 0.3 eV, the lowest energy that is looked at, so no onset is given. A clear window, in which it stays under 1 just above the plasmon, is looked for only where the plasmon lies under 5 eV.", "At 633 nm, by axis, ε is −4.8 + 22i across c and −16 + 14i along c. Depending on the polarisation, it reflects 59% across c and 74% along c, a contrast of 15 points.", "The absorption of a small sphere of it in water has no strong, clear peak between 0.5 and 5 eV, but rises to 113 μm² per μm³ by 5 eV. The sphere's plasmon needs ε₁ near −3.5 and a small ε₂.", "ε₁ only grazes zero at the plasmon of 9.87 eV, so a small change in ε₁ would remove that crossing. At energies just above the plasmon it stays under 0.02, and it turns negative again at 10.09 eV. Its widest positive stretch after that is from 10.40 eV to the spectrum's end, at 18.53 eV.", "The remaining notes are on the crystal's structure and ground state.", "The crystal lies 7 meV per atom above another structure of this formula, one from OQMD in space group P4mm."]}, "run_times": {"this_property": ["r²SCAN single point with independent-particle optics (12 atoms, 196 k-points, 125 empty bands, k·p interpolation between the k-points): 36 s on 16 vCPUs (Intel Xeon)."]}}